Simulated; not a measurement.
{"property": "adsorption energy", "adsorbate": "WF6", "adsorbate_name": "tungsten hexafluoride", "adsorbate_formula": "F6W", "surface": "TiN(111), with a full layer of O in the places of the next N", "series": ["Adsorption of compounds of W on TiN(111), with a full layer of O in the places of the next N, changing the ligands", "Adsorption of the compounds MF6 on TiN(111), with a full layer of O in the places of the next N, changing the central atom M", "Adsorption of WF6 on TiN(111), changing how the surface is ended"], "definition": "The energy of the slab with one adsorbate, less those of the relaxed clean slab and the free adsorbate, so that a negative one means binding. It has no zero-point, thermal or spin–orbit term.", "method": "Plane-wave PAW DFT, with a dipole correction and Gaussian smearing of 0.2 eV, extrapolated to none. r²SCAN+rVV10 relaxed the slabs at a cutoff of 570 eV with a shifted 2×2 mesh, and their energies are single points with a shifted 3×3 mesh. rev-vdW-DF2 and vdW-DF2 each relaxed the lowest structure and its references again, with no search of its own (so a looser form may be lower in it) and with the slab scaled to its own lattice, at 510 eV (570 for vdW-DF2). The free adsorbate is in a box, at Γ with 0.01 eV of smearing. The DFT code's cutoffs are the middle of a smooth edge, and its single points have its search for lower electronic states. The slab's runs have no spin, and that with the adsorbate was tested for a magnetic state.", "slab": "The slab was cut from the bulk crystal, with 7 atomic layers, of which 4 are Ti. The lowest 3 are held at the bulk's places. A held layer of O covers its back. Its cell has 48 Ti, 36 N and 24 O, and one adsorbate on one side, which is 1.08 per nm².", "search": "The learned potential PET-MAD with D3 and another learned potential proposed poses from 240 starts and 48 further moves. DFT took a few steps in 11 trials, and went on to relax 5. The search was for the whole molecule, and didn't look for its reactions, whose products may lie much lower. DFT also started from the structure that was found for MoF6 on the same slab, with its metal replaced. Starts were put in contact, so a barrier may lie between the gas and a structure here.", "known_errors": "This sort of face wasn't checked against measurements. On others r²SCAN+rVV10 mostly bound small adsorbates too strongly, with mean errors of 23% for atoms, radicals and CO on bare metals, 31% for other molecules there and 41% on bare conducting compounds. Against the RPA on its own structures, on Cu, Ru, Mo and TiN, r²SCAN+rVV10 bound molecules more strongly by 0.42 eV on average (44%, in 38 cases), and atoms and radicals by 0.45 eV (12%, in 17). rev-vdW-DF2 did so by 21% and 13%. In 70 random cases, two searches that were at least as thorough as this one differed by over 0.05 eV in five (by up to 1.2 eV, or about 50%), and in a sixth only one of them found a minimum with the molecule whole. So a lower structure is missed in a few per cent or more. In 25 cases, 1.3 to 2 times the area moved the energy by 0.02 eV on average (1%), and 0.19 at most. On ten metallic faces two more held layers moved CO's and O's energies by 0.06 eV on average (2%), and by 0.13 at most.", "notes": ["The full, ordered layer is an idealised ending."], "adsorption_energy_eV": {"r²SCAN+rVV10": -0.55, "rev-vdW-DF2": -0.07, "vdW-DF2": -1.03}, "agreement": "The 3 functionals agree on the sign. They span 0.96 eV, or 175% of r²SCAN+rVV10's value.", "in_r²SCAN+rVV10": {"geometry": {"about": "A bond here is a distance within 0.4 Å of the sum of two covalent radii, or 0.3 Å with H.", "binding": "Its W is bonded to 1 Ti of the surface; 3 of its F are each bonded to 1 Ti of the surface. Within the slab 3 Ti–N bonds opened.", "bonds_to_the_surface": {"adsorbate W (which had bonds to 6 F) to surface Ti (which had 3 N and 3 O among its neighbours)": {"ang": [2.51], "bond_index_ICOBI": [0.74]}, "adsorbate F (which had bonds to 1 W) to surface Ti (which had 3 N and 3 O among its neighbours)": {"ang": [2.08, 2.08, 2.08], "bond_index_ICOBI": [0.28, 0.3, 0.3]}}, "height_of_its_lowest_F_over_the_outermost_O_ang": 2.24, "its_most_changed_bonds_free_and_adsorbed_ang": {"W–F": [[1.838, 2.004], [1.838, 2.003], [1.838, 1.988], [1.838, 1.817]]}, "largest_move_in_the_slab_but_for_H_ang": {"Ti": 1.91}, "shortest_distance_to_its_periodic_images_ang": 7.0}, "parts_of_the_energy_eV": {"straining_the_slab": 2.67, "straining_the_adsorbate": 1.35, "joining_the_two_in_those_shapes": -4.57}, "rVV10's_term_within_the_whole_eV": -0.21, "bader_charges_e": {"net_on_the_adsorbate's_atoms": -0.9, "at_its_closest_bonds_before_and_after": {"adsorbate W (which had bonds to 6 F)": [3.51, 2.91], "adsorbate F (which had bonds to 1 W)": [-0.58, -0.68], "surface Ti (which had 3 N and 3 O among its neighbours)": [2.09, 2.11]}}, "dipole_of_the_free_adsorbate_debye": 0.0, "work_function_clean_and_covered_eV": [5.64, 5.86], "d_band_centre_of_the_clean_site_from_the_fermi_level_eV": {"Ti": 0.69}, "other_relaxed_structures": [{"binding": "No atom of it is within bonding distance of the surface, and it has no ordinary hydrogen bond.", "energy_from_the_same_zero_eV": -0.34}, {"binding": "1 of its F is bonded to 1 Ti of the surface. Within the slab 3 Ti–N bonds opened.", "closest_bonds": ["adsorbate F (which had bonds to 1 W) to surface Ti (which had 3 N and 3 O among its neighbours), 1.92 Å"], "energy_from_the_same_zero_eV": -0.26}], "structure": {"about": "In Å, from the slab's nearest atom, with z along the outward normal.", "cell_ang": [[10.347, 0.0, 0.0], [-5.174, 8.961, 0.0], [0.0, 0.0, 30.0]], "adsorbate": ["W 0.28 -0.01 2.50", "F -0.42 1.31 3.59", "F 2.05 -0.01 2.91", "F 0.63 -1.54 1.26", "F -0.42 -1.33 3.58", "F -1.44 0.00 1.50", "F 0.63 1.53 1.26"], "nearest_atoms_of_the_slab": ["Ti 0.00 0.00 0.00", "O -0.94 -1.48 -0.93", "O -0.94 1.47 -0.93", "O 1.68 0.00 -0.87", "O 1.65 -3.00 -1.00", "O 1.66 2.99 -1.00", "O -3.52 0.00 -1.00", "Ti -0.06 -2.89 -1.95", "Ti -0.06 2.89 -1.95", "Ti 2.46 -1.46 -1.98", "Ti 2.46 1.47 -1.98", "N -1.87 0.00 -3.22", "N 0.83 -1.55 -3.21", "N 0.83 1.55 -3.21"]}}, "as_the_other_functionals_relaxed_it": {"rev-vdW-DF2": {"lattice_longer_by_percent": 0.1, "bond_from_its_W_to_Ti_ang": 2.56}, "vdW-DF2": {"lattice_longer_by_percent": 2.5, "bond_from_its_W_to_Ti_ang": 2.61}}, "orbital_levels_from_the_vacuum_eV": {"about": "An empty level within 1.2 eV of the vacuum is left out.", "r²SCAN+rVV10": {"free_adsorbate": {"highest_filled": -11.17, "lowest_empty": -5.23}}}, "runs_below": "They are those on the slab with its adsorbate, and any that ran out of memory. The references' had like inputs, and are left out with their warnings. The first steps were stopped after six on purpose, which the DFT code can call a failure.", "run_times": ["relaxations with a learned potential, and not DFT (115 atoms): 26 s on one shared H100.", "search for poses with the learned potential PET-MAD-S 1.6.0 and D3 (115 atoms): 1,461 s on 16 vCPUs (AMD EPYC).", "r²SCAN+rVV10 first steps from several poses in the DFT code, 3 runs (115 atoms): 509 to 969 s each on 8 vCPUs (AMD EPYC, Intel Xeon).", "r²SCAN+rVV10 relaxation, 4 runs (115 atoms): 120 to 670 s each on 8 vCPUs (AMD EPYC).", "r²SCAN+rVV10 single point (115 atoms): 1,453 s on 16 vCPUs (Intel Xeon).", "r²SCAN+rVV10 single point, 2 runs (115 atoms): 491 to 666 s each on 8 vCPUs (AMD EPYC).", "run in the DFT code that needed more memory: 558 s on 8 vCPUs (AMD EPYC).", "rev-vdW-DF2 relaxation (115 atoms): 129 s on 8 vCPUs (AMD EPYC).", "rev-vdW-DF2 single point (115 atoms): 89 s on 8 vCPUs (AMD EPYC).", "vdW-DF2 relaxation (115 atoms): 221 s on 8 vCPUs (AMD EPYC).", "vdW-DF2 single point (115 atoms): 117 s on 8 vCPUs (AMD EPYC)."]}